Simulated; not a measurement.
{"formula": "Mg2PdAl3", "space_group": "P6_3/mmc", "property": "relaxed structure and formation energy", "method": {"name": "r²SCAN", "program": "dft", "known_error": "On alloys and other crystals with few anions or none in our tests, it missed measured formation enthalpies by 0.05 eV per atom and volumes by 1.5% on average. Its competing phases and elements may have used any of our builds. Put on one zero, their energies agreed within 0.13 meV per atom in nine of ten, but about one magnetic run in fifty ended in another state."}, "notes": ["A learned potential took the relaxation's first steps, and DFT finished it. No distortion of lower symmetry was looked for, except any that an order of spins or orbitals brings, so the crystal may be unstable against one.", "The hull is built from a list of measured and predicted phases of these elements, in the same method. Most of those were relaxed by a learned potential and then loosely by DFT, which in a few left the potential's cell as it was.", "In our tests the cohesive energies of 22 transition metals missed by 0.4 eV per atom on average, and a compound carries its elements' errors in proportion.", "The states at the Fermi level are averaged over about 0.1 eV.", "The formation energy is relative to hcp Mg, fcc Pd (ferromagnetic in r²SCAN, unlike the real metal; the moments lower that metal by about 10 meV per Pd atom) and fcc Al.", "Our list of phases has no other structure of this formula, so none was compared."], "structure": {"cell": {"a": 5.288, "c": 8.459}, "sites": [["Mg", "4f", "1/3", "2/3", 0.0614], ["Pd", "2a", 0, 0, 0], ["Al", "6h", 0.8326, 0.6652, 0.25]], "relaxed_in": "r²SCAN", "before_relaxation": {"source": "a calculated one from the Alexandria database", "space_group": "P6_3/mmc", "cell": {"a": 5.346, "c": 8.466}, "sites": [["Mg", "4f", "1/3", "2/3", 0.0637], ["Pd", "2a", 0, 0, 0], ["Al", "6h", 0.8319, 0.6638, 0.25]]}}, "values": {"formation_energy_eV_per_atom": -0.409, "energy_above_hull_meV_per_atom": 0, "cohesive_energy_eV_per_atom": 3.46, "band_gap_eV": 0.0, "states_at_fermi_level_per_eV_per_atom": 0.26, "unenhanced_sommerfeld_coefficient_mJ_per_K2_per_mol_of_atoms": 0.6, "density_g_per_cm3": 3.83, "volume_Å3_per_atom": 17.07, "magnetic_order": "none", "dimensions_of_bonding": 3, "is_polar": false, "nearest_neighbours_Å": {"Pd–Al": 2.61, "Mg–Al": 3.04}, "neighbours": {"Mg": "9 Al (3 at 3.04 and 6 at 3.09 Å), 3 Pd at 3.10 Å and 4 Mg (1 at 3.19 and 3 at 3.23 Å)", "Pd": "6 Al at 2.61 Å and 6 Mg at 3.10 Å [icosahedron]", "Al": "2 Pd at 2.61 Å, 4 Al (2 at 2.63 and 2 at 2.66 Å) and 6 Mg (2 at 3.04 and 4 at 3.09 Å) [icosahedron]"}, "lowest_mixture_of_other_formulas": [{"formula": "MgPdAl2", "space_group": "Pnma", "share_of_atoms": 0.667, "formation_energy_eV_per_atom": -0.548, "structure_is_from": "Alexandria"}, {"formula": "Mg3Al2", "space_group": "P4_132", "share_of_atoms": 0.208, "formation_energy_eV_per_atom": -0.018, "structure_is_from": "OQMD"}, {"formula": "MgAl2", "space_group": "P6_3/mmc", "share_of_atoms": 0.125, "formation_energy_eV_per_atom": -0.012, "structure_is_from": "the Materials Project"}], "energy_above_that_mixture_meV_per_atom": -38}, "notes_on_the_results": {"notes": ["The relaxed crystal is itself among the listed phases, one from Alexandria.", "No moments survive from a start with parallel spins."]}, "run_times": {"relaxation_and_ground_state": ["The learned potential PET-MAD, first guess at the structure, which DFT may not use (12 atoms): 10 s on 4 vCPUs (AMD EPYC).", "r²SCAN single point, 4 runs (12 atoms): from 7 s (245 k-points, light settings) to 14 s (600 k-points) on 4 vCPUs (AMD EPYC), summing to 41 s.", "r²SCAN relaxation, 2 runs (12 atoms, 4 steps): 6 s (245 k-points) and 10 s (600 k-points) on 16 vCPUs (AMD EPYC).", "r²SCAN single point with band energies (12 atoms, 320 k-points, bands at 112 k-points): 8 s on 16 vCPUs (AMD EPYC).", "Together these used 9.8 vCPU-minutes."]}}